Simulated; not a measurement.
{"formula": "Ce5Ta2O12", "space_group": "C2/m", "property": "band gap", "method": {"name": "HSE06, without phonons or spin–orbit coupling", "program": "dft", "known_error": "We have no test on such magnets, and in our tests on 44 magnetic insulators of 3d metals HSE06 missed the measured gap by 0.7 eV on average."}, "notes": ["Whether the gap is direct is judged in the zone of the magnetic cell, which is twice as large as the crystal's primitive cell and folds its bands.", "Spin–orbit coupling, which is left out, splits a partly filled f shell, and may change this gap markedly.", "An atomic sphere holds only a third to three quarters of a 4d or 5d ion's spin.", "The remaining notes are on the crystal's structure and ground state.", "r²SCAN+U can choose the wrong magnetic order, or give one to a crystal that really has none."], "caution": "Some of these results are doubtful; see the notes after them.", "values": {"band_gap_eV": 1.5, "gap_type": "indirect", "least_direct_gap_eV": 1.66, "band_gap_with_spin_orbit_eV": null, "sizes_of_the_largest_moments_within_atomic_spheres_μB": {"Ce": 0.96, "Ta": 0.17}}, "structure": {"cell": {"a": 12.879, "b": 6.076, "c": 7.749, "beta": 107.39}, "sites": [["Ce", "2a", 0, 0, 0], ["Ce", "4i", 0.3074, 0, 0.1399], ["Ce", "4i", 0.3088, 0, 0.6708], ["Ta", "4h", 0, 0.2347, 0.5], ["O", "4i", -0.0007, 0, 0.3136], ["O", "4i", 0.4991, 0, 0.675], ["O", "8j", 0.1554, 0.2504, 0.0775], ["O", "8j", 0.1587, 0.2617, 0.5789]], "relaxed_in": "r²SCAN+U (U = 1 eV on Ce)", "starting_structure": "a calculated one from the Alexandria database"}, "ground_state": {"method": "r²SCAN+U", "program": "dft", "energy_above_hull_meV_per_atom": 44, "band_gap_eV": 0.69, "band_gap_with_spin_orbit_eV": 0.64, "magnetic_order": "antiferromagnetic"}, "notes_on_the_results": {"notes": ["HSE06 can hold up moments and open a false gap in a compound of a 4d or 5d metal that is really a metal, as many ruthenates and molybdates are.", "HSE06 with spin–orbit coupling isn't set up here for magnets. The change that the coupling makes in r²SCAN+U would leave a gap of 1.45 eV, but what it does to this partly filled shell there needn't hold in HSE06."]}, "run_times": {"this_property": ["HSE06 single point with band energies, with its SCF unconverged, 2 runs (38 atoms, 18 k-points, bands at 6 k-points, spin-polarised): 5.9 to 9.8 min each on 32 vCPUs (Intel Xeon).", "PBEsol+U single point, with its SCF unconverged (38 atoms, 4 k-points, spin-polarised): 16 min on 4 vCPUs (Intel Xeon).", "PBEsol+U single point, 2 runs (38 atoms, 4 k-points, spin-polarised): 46 s to 13 min each on 4 vCPUs (Intel Xeon).", "PBEsol+U search for the lowest filling of the orbitals (38 atoms, 4 k-points, spin-polarised, light settings): 16 min on 4 vCPUs (Intel Xeon).", "HSE06 single point with band energies (38 atoms, 18 k-points, bands at 6 k-points, spin-polarised): 29 min on 32 vCPUs (Intel Xeon).", "Together these used 27 vCPU-hours."]}}